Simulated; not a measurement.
{"formula": "K3ZnCl5", "space_group": "I4/mcm", "property": "refractive index and optical absorption", "method": {"name": "r²SCAN+rVV10 by independent particles, moved to HSE06's gap, without excitons, local fields, phonons or spin–orbit coupling", "program": "dft", "known_error": "In our tests on 54 crystals with direct gaps over 1.2 eV, it missed the refractive index measured below the gap by 3% on average, while Abbe numbers were about a quarter too high, and absorption near the edge was often only half the measured."}, "notes": ["The onsets rest on HSE06's gap, which is too narrow in such halides, and leave out excitons, which lower a real edge and so take back part of that error. In our tests on five, that gap lay from 1.5 eV under the measured edge of absorption to 0.3 above it.", "The remaining notes are on the crystal's structure and ground state.", "The gap of a halide in r²SCAN+rVV10 is typically 25 to 35% too narrow, by our tests."], "structure": {"cell": {"a": 8.308, "c": 13.858}, "sites": [["K", "4a", 0, 0, 0.25], ["K", "8h", 0.1583, 0.6583, 0], ["Zn", "4b", 0, 0.5, 0.25], ["Cl", "4c", 0, 0, 0], ["Cl", "16l", 0.1507, 0.6507, 0.3501]], "relaxed_in": "r²SCAN+rVV10", "starting_structure": "a calculated one from the Alexandria database"}, "values": {"refractive_index_at_long_wavelengths": 1.64, "electronic_permittivity": 2.68, "refractive_index_at_589_nm": 1.66, "refractive_index_at_589_nm_by_polarisation": {"across c": 1.65, "along c": 1.66}, "birefringence_at_long_wavelengths": 0.009, "birefringence_at_589_nm": 0.009, "abbe_number": 48, "onset_of_direct_absorption_at_1_per_μm_eV": 5.89, "onset_above_band_gap_eV": 0.19, "onset_of_direct_absorption_at_10_per_μm_eV": 6.82, "direct_absorption_at_589_nm_per_μm": 0, "efficiency_of_an_ideal_solar_cell_0.5_μm_thick_by_direct_absorption_percent": 0.0}, "ground_state": {"method": "r²SCAN+rVV10", "program": "dft", "energy_above_hull_meV_per_atom": 0, "magnetic_order": "none"}, "notes_on_the_results": {"notes": ["Every transition is moved up by 0.82 eV, which makes the least direct gap 5.85 eV, as in HSE06. The band gap in HSE06 is 5.70 eV, and without phonons nothing is absorbed between the two.", "The transition across r²SCAN+rVV10's least direct gap, at Γ, is allowed: its Kane energy 2|p|²/m is 1.95 eV, as a mean over polarisations (2.9 across c and 0.00 along c). That is summed over the 3 transitions within about 0.03 eV of the lowest. Another strong transition lies only 0.07 eV higher, and isn't counted.", "The polarisations' onsets lie close together: their spread, from where one reaches 1 per μm to where all do, is 0.06 eV.", "Up to 13 eV, the mean ε₂, smoothed by 0.1 eV, has peaks of 0.89 at 7.1 eV, 2.3 at 8.2 eV, 5.1 at 9.5 eV and 4.2 at 10.5 eV."]}, "run_times": {"this_property": ["HSE06 single point with band energies (18 atoms, 16 k-points, bands at 2 k-points): 29 s on 16 vCPUs (Intel Xeon).", "r²SCAN+rVV10 single point with independent-particle optics (18 atoms, 32 k-points, 160 bands, k·p interpolation between the k-points): 62 s on 4 vCPUs (Intel Xeon).", "r²SCAN+rVV10 single point with independent-particle optics (18 atoms, 32 k-points, 1 k-point for the optics, 48 empty bands): 42 s on 4 vCPUs (Intel Xeon).", "Together these used 15 vCPU-minutes."]}}